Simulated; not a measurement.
{"step": "CH3OH* → CH3O* + H*", "face": "ε-TaN(10-11)", "about": "Part of a network of reactions for the thermal atomic layer deposition of TaN on itself. The slab was cut from the crystal at rev-vdW-DF2's lattice (a = 5.210, c = 2.913 Å), and is 9.2 Å thick, with its lowest 58% of atoms held and N outermost. In rev-vdW-DF2 it had the lowest surface energy of 12 endings with the film's own formula, of 4 low-index faces that aren't polar, each in its smallest cell. In rev-vdW-DF2's tests of this slab with Cl, CO and an adatom, a finer k-mesh than the energies' moved an energy of adsorption by up to 0.02 eV (0.7%), a wider cell (where the site was the same) by 0.006 eV (0.3%), and more held layers by 0.03 eV (1.1%), where the percentages are of those energies' mean size. Vibrations are taken on a rigid slab, so by the reduced mass the stretch of a bond to one of its N, other than H's, can be a quarter or more too low. The film is taken to be this form of the crystal, though it may grow in another, or be amorphous.", "method": "Plane-wave PAW DFT in our DFT code. rev-vdW-DF2 made the structures and vibrations, from starts that learned potentials proposed, and r²SCAN+rVV10, optB88-vdW and RPBE are single points on those structures. optB88-vdW is close kin to rev-vdW-DF2, so their agreement shows little, and RPBE has no dispersion, so it binds large fragments too weakly. A star marks what is adsorbed. Each fragment is alone in its cell on a clean face, where a film that grows is crowded and rough. Energies are electronic, with no zero-point energy unless they say so. The slab is Ta48N48, with its lowest 56 atoms held, in a cell of 1.12 nm² by 25 Å, with a dipole correction. Its k-mesh is 2×2 shifted for structures and 3×3 shifted for energies, which are extrapolated from a Gaussian smearing of 0.2 eV. Each energy had a search for lower electronic states. rev-vdW-DF2's also tested for a magnet, and the other methods have spin only where it found one. Wavenumbers are with the slab held still, so by the reduced mass the stretch of a bond to one of its atoms is too low, by up to about half where that atom is much the lighter. Reactants and products are each at their lowest found, and apart, from runs that aren't among those timed here. Free molecules and solids were relaxed in rev-vdW-DF2 too, in cells and meshes of their own, and each method has one cutoff for them and the slab. Atoms count as bonded within 1.22 times the sum of their covalent radii plus 0.1 Å, and hollows of different stacking aren't told apart.", "search": "The learned potential PET-MAD began 18 scans and 40 guesses with the bonds half made, and refined the lowest, which it also tried at 24 other places. Another learned potential climbed from 32 copies of the lowest tops. DFT tried 4 of the lowest paths, and a lower one may exist. Moves between sites and conformers are taken to be faster than the step. One calculator jumped between all these structures, which is the likely cause of any warning on its trajectory's energy.", "known_errors": ["Against 15 barriers of small molecules on Ru, Rh, Ir and NiAl, derived from measurements (three are those of functionals that match molecular beams, one of them RPBE), the mean absolute error was 0.41 eV (46% of the mean size) in rev-vdW-DF2, 0.50 (55%) in r²SCAN+rVV10, 0.35 (39%) in optB88-vdW and 0.16 (18%) in RPBE. On average rev-vdW-DF2 put the 7 from the gas 0.56 eV (77%) too low, the 5 splittings on the surface 0.29 eV (31%) too low and the 3 recombinations 0.28 eV (22%) too high. In rev-vdW-DF2, 29 differences between them of over 0.2 eV (0.87 on average) were 58% off, and 86% had the right sign. So rev-vdW-DF2 missed our pass mark (0.2 eV and 25%, with differences under 50% off and 85% right in sign). RPBE met it. Trends between faces are barely tested. No measured case had a halogen, a precursor or a large ligand, or was on Mo or a silicide.", "A random 162 steps were searched again on PET-MAD alone, about three times as hard and from another seed. In rev-vdW-DF2 its top was over 0.1 eV lower (about 14% of a typical barrier) in 24, and that much higher in 11. Only 10 of the lower ones were converged saddles that lead to the products, and those were at most 0.5 eV lower.", "As a test of the program alone, VASP made r²SCAN+rVV10 single points on the same structures for 1099 steps of smaller fragments without spin. Its barriers differed from our DFT code's by a mean 0.004 eV (0.6% of their mean size), and by at most 0.03."], "outcome": "The top is a saddle that was converged on DFT's forces, with a negative curvature along its mode. DFT relaxations from its two sides gave the structures before and after it. Those could stop at 0.05 eV/Å, so either may be a shelf and no true minimum.", "top_above_the_reactants_eV": {"rev-vdW-DF2": 0.18, "r²SCAN+rVV10": 0.19, "optB88-vdW": 0.2, "RPBE": 0.32, "range": "0.14 eV, 63% of their mean size (0.02 eV without RPBE)"}, "top_above_the_free_molecule_eV": {"rev-vdW-DF2": -1.31, "r²SCAN+rVV10": -1.47, "optB88-vdW": -1.34, "RPBE": -0.54, "range": "0.93 eV, 80% of their mean size (0.16 eV without RPBE)", "signs": "agree"}, "reaction_energy_eV": {"rev-vdW-DF2": -1.81, "r²SCAN+rVV10": -1.89, "optB88-vdW": -1.84, "RPBE": -1.53, "range": "0.36 eV, 20% of their mean size (0.08 eV without RPBE)", "signs": "agree"}, "rates": {"about": "By transition-state theory, at kT/h over the highest in free energy of the top and the two sides, with no tunnelling, diffusion or count of equivalent paths. Where two fragments meet, a constant is per site, and is to be multiplied by both coverages. The adsorbate's atoms vibrate harmonically on a rigid slab, with imaginary modes and those under 50 cm⁻¹ raised to that, which understates the entropy of what is loosely bound.", "°C": [200, 300, 400], "forward": {"rev-vdW-DF2_zero_point_change_to_the_top_eV": -0.14, "rev-vdW-DF2_prefactor_over_the_top_at_300_°C_per_s": "1.8e+12", "log10_rate_constant_per_s": {"rev-vdW-DF2": [11.8, 11.9, 11.9], "r²SCAN+rVV10": [11.6, 11.7, 11.8], "optB88-vdW": [11.5, 11.6, 11.8], "RPBE": [10.3, 10.7, 10.9], "range": [1.5, 1.2, 1.0], "range_without_RPBE": [0.3, 0.3, 0.1]}}, "backward": {"rev-vdW-DF2_zero_point_change_to_the_top_eV": -0.04, "rev-vdW-DF2_prefactor_over_the_top_at_300_°C_per_s": "1.2e+13", "log10_rate_constant_per_s": {"rev-vdW-DF2": [-7.8, -4.1, -1.5], "r²SCAN+rVV10": [-8.8, -4.9, -2.2], "optB88-vdW": [-8.4, -4.6, -1.9], "RPBE": [-6.3, -2.9, -0.5], "range": [2.5, 2.0, 1.7], "range_without_RPBE": [1.0, 0.8, 0.7]}}, "from_the_gas": {"about": "Of an ideal gas that is trapped at every collision, and then either leaves or takes this step, on 15 sites a nm².", "collisions_per_site_and_s_at_10_Pa": [14000.0, 13000.0, 12000.0], "log10_chance_per_collision": {"rev-vdW-DF2": [0.0, 0.0, 0.0], "r²SCAN+rVV10": [0.0, 0.0, 0.0], "optB88-vdW": [0.0, 0.0, 0.0], "RPBE": [0.0, 0.0, -0.1], "range": [0.0, 0.0, 0.1], "range_without_RPBE": [0.0, 0.0, 0.0]}}}, "in_rev-vdW-DF2": {"apart": {"CH3OH*": "O to 1 Ta", "CH3O*": "O to 2 Ta", "H*": "H to 2 Ta"}, "along_the_path": {"before": {"eV_against_the_top_on_the_structures_mesh": -0.16, "parting_O5–H6_Å": 0.99, "bonded": "O to 1 Ta"}, "top": {"eV_against_the_top_on_the_structures_mesh": 0.0, "parting_O5–H6_Å": 1.17, "bonded": "O to 2 Ta"}, "after": {"eV_against_the_top_on_the_structures_mesh": -0.89, "parting_O5–H6_Å": 2.49, "bonded": "O to 2 Ta; H to 1 N"}}, "at_the_top": {"bonds_to_the_slab_Å": {"O5–Ta(s)": [2.22, 2.62]}, "own_bonds_Å": {"C1–H2": 1.1, "C1–H3": 1.1, "C1–H4": 1.1, "C1–O5": 1.45, "O5–H6": 1.17}, "bader_charge_e": -0.08, "bader_charges_e": {"C1": 0.44, "H2": 0.04, "H3": 0.03, "H4": 0.03, "O5": -1.16, "H6": 0.56}, "work_function_eV": {"clean": 4.28, "with_it": 3.73}, "d_band_centre_of_the_bonded_atoms_when_clean_eV": 0.88, "largest_move_of_a_slab_atom_Å": 0.11, "wavenumbers_cm-1": "923i 93 120 135 194 288 424 975 1130 1141 1274 1411 1434 1438 1454 2930 3013 3022", "structure_Å": "C1 0.00 0.00 2.20; H2 0.92 -0.58 2.03; H3 -0.82 -0.67 2.48; H4 0.16 0.75 2.99; O5 -0.35 0.68 0.97; H6 -1.50 0.64 0.76; Ta(s) -1.19 -0.95 -0.90; Ta(s) 0.98 1.69 -0.50"}}, "notes": ["No barrier was sought between the gas and its adsorbed state."], "run_times": ["a search for a fragment's poses with the learned potential PET-MAD (102 atoms): 350 s on 16 vCPUs (Intel Xeon).", "a search for a step's saddles with the learned potential PET-MAD (102 atoms): 1,126 s on 16 vCPUs (AMD EPYC).", "rev-vdW-DF2 search for a saddle and its ends in our DFT code, with the learned potential PET-MAD choosing the steps, 2 runs (102 atoms): 675 to 1,502 s each on 16 vCPUs (AMD EPYC).", "rev-vdW-DF2 relaxation of a slab in our DFT code (96 atoms): 72 s on 16 vCPUs (AMD EPYC).", "rev-vdW-DF2 single point on a slab in our DFT code, with a search for lower electronic states, 3 runs (96 to 102 atoms): 51 to 1,375 s each on 16 vCPUs (Intel Xeon).", "r²SCAN+rVV10 single point on a slab in our DFT code, with a search for lower electronic states, 2 runs (96 to 102 atoms): 459 to 514 s each on 16 vCPUs (Intel Xeon).", "optB88-vdW single point on a slab in our DFT code, with a search for lower electronic states, 2 runs (96 to 102 atoms): 78 to 156 s each on 16 vCPUs (AMD EPYC).", "RPBE single point on a slab in our DFT code, with a search for lower electronic states, 2 runs (96 to 102 atoms): 124 to 153 s each on 16 vCPUs (AMD EPYC, Intel Xeon).", "searches for saddles and their ends with a learned potential, and not DFT (102 atoms): 28 s on one shared H100.", "rev-vdW-DF2 force constants of an adsorbate by finite differences in our DFT code (102 atoms): 760 s on 16 vCPUs (AMD EPYC)."]}